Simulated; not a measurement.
{"formula": "Ge(SO4)2", "space_group": "C2/c", "property": "lattice thermal conductivity", "of": {"temperature_K": 600}, "method": {"name": "the phonons' Boltzmann equation with three-phonon, four-phonon and isotope scattering, and wave-like tunnelling between branches, on forces from r²SCAN+rVV10", "program": "The DFT code, phono3py 4.13 and FourPhonon 1.3, with our own scripts for the force constants", "known_error": "Our test against measurement left out runs that failed such a check."}, "notes": ["The crystal is taken as perfectly ordered, and any mixing of its elements on one kind of site, as in a solid solution, would usually lower the conductivity, and greatly if their masses differ widely.", "An element's sites are numbered in the order in which the structure lists them.", "Wavevectors q are in the reciprocal axes of the conventional cell.", "The remaining notes are on the crystal's structure and ground state.", "The gap in r²SCAN+rVV10 is typically 20 to 30% too narrow, by our tests."], "caution": "Some of these results are doubtful; see the notes after them.", "values": {"conductivity_W_per_m_K": null}, "structure": {"cell": {"a": 12.419, "b": 6.694, "c": 8.568, "beta": 127.56}, "sites": [["Ge", "4e", 0, 0.0124, 0.25], ["S", "8f", 0.0892, 0.2385, 0.5446], ["O", "8f", 0.0532, 0.2194, 0.1474], ["O", "8f", 0.0869, 0.1871, 0.7147], ["O", "8f", 0.1536, 0.0632, 0.511], ["O", "8f", 0.1535, 0.4249, 0.5804]], "relaxed_in": "r²SCAN+rVV10", "starting_structure": "a calculated one from the Alexandria database"}, "ground_state": {"method": "r²SCAN+rVV10", "program": "dft", "energy_above_hull_meV_per_atom": 67, "magnetic_order": "none"}, "notes_on_the_results": {"notes": ["The conductivity isn't settled, since much of the heat would pass by tunnelling between modes, which this method overestimates in a crystal of weakly bound layers, chains or molecules.", "The solution itself came to 1.50 W/(m K), as a mean over directions. That and the figures below may be far off, and count as no values. The force constants were fitted to the forces in 70 randomly displaced supercells, with Born charges found by perturbation theory with r²SCAN.", "By direction, the solution came to 1.45 W/(m K) along a, 0.77 along b and 3.20 along c, and its principal values are 0.53, 0.77 and 3.20. The lowest lies 1° from the normal to b and c. The lowest isn't settled, since much of it is tunnelling between modes, which this method overestimates across weakly bound layers or chains. The middle principal value, 0.77, may be too high, since 47% of it is tunnelling between modes, which this method overestimates across weakly bound chains or molecules.", "The heat capacity is 2.73 MJ/(m³ K). In displacements as large as classical thermal motion's, the cubic forces are 17% of the harmonic ones. The strongest bonds set that figure, which says little of a loosely held atom. Over all the modes, most of which carry little heat, the phonons' widths are on average 6.2% of their frequencies, and would be 3.9% without four-phonon scattering. Four-phonon collisions make 34% of the scattering of those that carry the heat.", "Half of the heat is carried by phonons below 58 cm⁻¹, and nine tenths below 330, in a spectrum that reaches 1421 and whose widest gap runs from 1140 to 1376. Half is carried by free paths of over 4.4 nm, in modes that hold 1.8% of the heat capacity. Half is carried by phonons that are faster than 2.5 km/s, and half by those that live longer than 1.8 ps. These medians follow whichever modes still carry the heat, so more scattering can raise them.", "By frequency, in steps of 100 cm⁻¹ from zero, the shares of the heat are 71, 14, 4, 4, 1, 0, 0, 0, 0 and 1%, with 4% above 1000. By branch, counted from the lowest at each wavevector, the first 6 carry 15, 15, 29, 5, 3 and 4%, and the other 60 together 29%.", "These are the 8 modes with the largest shares of the heat on this mesh of 350 wavevectors, each with its number of equivalent wavevectors, its frequency, speed and lifetime, and their joint share: branch 3 at q = (0, 0, 1/5), ×2, 52 cm⁻¹, 6.1 km/s, 6.5 ps, 3.3%; branch 3 at q = (0, 1/7, 1/5), ×4, 53 cm⁻¹, 5.7 km/s, 3.4 ps, 2.6%; branch 3 at q = (1/5, 1/7, −1/5), ×4, 53 cm⁻¹, 5.9 km/s, 2.6 ps, 2.3%; branch 3 at q = (1/5, 0, −1/5), ×2, 52 cm⁻¹, 6.5 km/s, 2.9 ps, 1.9%; branch 2 at q = (1/5, 0, −1/5), ×2, 20 cm⁻¹, 2.6 km/s, 15 ps, 1.7%; branch 3 at q = (1/5, 1/7, 1/5), ×4, 58 cm⁻¹, 4.9 km/s, 2.9 ps, 1.4%; branch 3 at q = (0, 1/7, 0), ×2, 20 cm⁻¹, 2.8 km/s, 12 ps, 1.3%; branch 3 at q = (2/5, 0, −1/5), ×2, 58 cm⁻¹, 5.9 km/s, 2.6 ps, 1.1%. The modes nearest Γ also stand for the longer waves that the mesh misses, so their shares, and those of the lowest frequencies, depend on the mesh. The four-phonon rates are sampled at random, so the lifetime and share of a mode that is scattered mostly that way can be far off.", "It would be 52% higher without four-phonon scattering, the same with one isotope of each element, and 1% lower by relaxation times, which treat every collision as resisting the flow. Tunnelling between modes gives 28% of it, or 0.42 W/(m K), which is left out of the shares of the heat above. Our own correction for the longest sound waves, which phono3py's mesh samples poorly, gives 8% of the conductivity. In grains of 100 nm, whose walls scatter every phonon, it is 1.40 W/(m K), or 93% as much. That includes 0.42 W/(m K) of tunnelling, which was calculated again with the walls' scattering added to the modes' widths. Of the heat in those grains, tunnelling aside, half is carried below 63 cm⁻¹ and nine tenths below 358, and the lowest three branches carry 56%. Tunnelling isn't calculated again for the mean values without four-phonon scattering and with one isotope of each element, but is held at 0.42 W/(m K).", "By the fitted force constants, the lowest optical mode at Γ is 70 cm⁻¹, with 71% of its kinetic energy on O (40% on O4 and 11% on O3) and 27% on S; and the lowest mode of the waves that double the cell, at the zone-boundary point q = (1, 0, 0), is 25 cm⁻¹, moving the atoms mostly along b, with 49% of its kinetic energy on O (13% on O3 and 13% on O4), 26% on Ge and 25% on S. Under 40 cm⁻¹ the fit can be off by tens of cm⁻¹, and can hide a weak instability. A mode can be low because its atoms are heavy, so these shares needn't show which atom is held most loosely.", "At 600 K its phonons are strongly damped. Heat then also shifts their frequencies, which is left out, and can change the value by a third or more.", "A separate calculation of its harmonic spectrum, by frozen waves, found no imaginary mode at its own wavevectors.", "The remaining notes are on the crystal's structure and ground state.", "The crystal lies 67 meV per atom above another structure of this formula, one from our own calculations in space group P-3, whose strongest bonds, judged by their lengths, form layers."]}, "run_times": {"this_property": ["Drawing of randomly displaced supercells: 3 s on 4 vCPUs (AMD EPYC).", "r²SCAN+rVV10 single point, 74 runs: from 5 s (66 atoms, 4 k-points) to 23 s (110 atoms, 2×2×2 k-mesh) on 16 vCPUs (AMD EPYC), summing to 15 min.", "r²SCAN DFPT permittivity and Born charges with their ground state (22 atoms, 36 k-points, further k-points of its own for the field's response): 32 s on 4 vCPUs (Intel Xeon 6975P-C).", "phono3py and FourPhonon, phonon Boltzmann transport with three-phonon scattering and randomly sampled four-phonon processes, after a fit of force constants to given forces (22 atoms, 350 three-phonon q-points): 7.2 min on 16 vCPUs (AMD EPYC).", "Together these used 5.8 vCPU-hours."]}}